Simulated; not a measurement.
{"formula": "VBr2Cl", "space_group": "Cmcm", "property": "effective masses", "method": {"name": "r²SCAN+U+rVV10 without spin–orbit coupling or phonons, as the bare bands' conductivity masses, averaged over each edge's carriers at 300 K", "program": "The DFT code and BoltzTraP2 26.3.1"}, "notes": ["A carrier's mass is the harmonic mean over directions.", "The distance to the next band is the least at one k-point, among the states within 0.1 eV of the edge.", "Spin–orbit coupling splits a degenerate valence top, and can make the holes' density-of-states mass lighter.", "The moments are held in their order, which a real crystal may have lost at 300 K. Another order, even of nearly the same energy, can halve or double a heavy mass.", "These masses can depend strongly on the U, and with the same U two codes differed by a quarter in one of our tests. Real carriers in such a crystal may hop as small polarons, which are left out.", "The remaining notes are on the crystal's structure and ground state.", "In our tests on five chlorides and bromides, the gap in r²SCAN with a U was up to 1.5 eV too narrow.", "r²SCAN+U+rVV10 can choose the wrong magnetic order, or give one to a crystal that really has none."], "caution": "Some of these results are doubtful; see the notes after them.", "values": {"electron_mass_mₑ": 7.7, "electron_masses_by_direction_mₑ": {"along a": 5.7, "along b": 6.8, "along c": 15}, "electron_density_of_states_mass_mₑ": 5.8, "effective_density_of_conduction_states_at_300_K_per_cm3": 3.5e+20, "distance_to_the_next_conduction_band_of_its_spin_eV": 0.0, "hole_mass_mₑ": 5.3, "hole_masses_by_direction_mₑ": {"along b": 4.7, "along c": 5.0, "along a": 6.3}, "hole_density_of_states_mass_mₑ": 8.1, "effective_density_of_valence_states_at_300_K_per_cm3": 5.8e+20, "distance_to_the_next_valence_band_of_its_spin_eV": 0.0}, "structure": {"cell": {"a": 11.293, "b": 6.262, "c": 6.092}, "sites": [["V", "4a", 0, 0, 0], ["Br", "8g", 0.1546, 0.1643, 0.25], ["Cl", "4c", 0, 0.7047, 0.25]], "relaxed_in": "r²SCAN+U+rVV10 (U = 1 eV on V)", "starting_structure": "a calculated one from the Open Quantum Materials Database"}, "ground_state": {"method": "r²SCAN+U+rVV10", "program": "dft", "energy_above_hull_meV_per_atom": 39, "magnetic_order": "antiferromagnetic"}, "notes_on_the_results": {"notes": ["Two bands of one spin meet at the valence top, to within 5 meV.", "The gap of these bands, 1.34 eV, is well under HSE06's, 2.63, but HSE06 can overstate the gaps of such compounds, so either may be the nearer.", "The magnetic cell is twice as large as the crystal's primitive cell. That folds the bands, so the next band can be the same one, brought from another wavevector."], "on_the_method": {"known_error": "We have no test on magnets or on bands as narrow as its electrons' and holes', whose masses depend strongly on the functional and the U, and whose real carriers often hop as small polarons."}}, "run_times": {"this_property": ["r²SCAN+U+rVV10 single point with band energies, 5 runs (16 atoms, 90 k-points, spin-polarised): from 22 s (bands at 36 k-points) to 1.8 min (bands at 320 k-points) on 16 vCPUs (Intel Xeon), summing to 4.9 min.", "BoltzTraP2, band interpolation and Boltzmann transport (16 atoms, 16 bands, 346 irreducible k-points): 6 s on 4 vCPUs (AMD EPYC).", "Together these used 78 vCPU-minutes."]}}